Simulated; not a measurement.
{"series": "MoO2Cl2* + Si* → MoO2Cl* + SiCl* on Mo₃Si(110)", "what_changes": "the layer that covers the face", "about": "These values are gathered from the members' own records, and the series may have further members that aren't given here. A pair of members is compared in the methods that have both. The methods disagree on it if two put it in opposite orders, each by more than any stated margin, and it's otherwise too close to tell if one is within that margin. Signs are counted likewise. A percentage is null where the mean size is within the margin. Agreement between methods doesn't show that they're right.", "quantities": [{"quantity": "the top above the reactants, in eV", "methods_and_checks": ["Plane-wave PAW DFT. rev-vdW-DF2 made the structures and vibrations, from starts that learned potentials proposed, and r²SCAN+rVV10, optB88-vdW and RPBE are single points on those structures. optB88-vdW is close kin to rev-vdW-DF2, so their agreement shows little. RPBE has no dispersion, so it binds large fragments too weakly, to the slab and to each other. A star marks what is adsorbed. Energies are electronic, with no zero-point energy unless they say so. PET-MAD ran with D3 dispersion. A covered cell keeps its whole layer, and no barrier to getting through that is counted. Against 15 barriers of small molecules on Ru, Rh, Ir and NiAl, derived from measurements (three are those of functionals that match molecular beams, one of them RPBE), the mean absolute error was 0.41 eV (46% of the mean size) in rev-vdW-DF2, 0.50 (55%) in r²SCAN+rVV10, 0.35 (39%) in optB88-vdW and 0.16 (18%) in RPBE. On average rev-vdW-DF2 put the 7 from the gas 0.56 eV (77%) too low, the 5 splittings on the surface 0.29 eV (31%) too low and the 3 recombinations 0.28 eV (22%) too high. In rev-vdW-DF2, 29 differences between them of over 0.2 eV (0.87 on average) were 58% off, and 86% had the right sign. So rev-vdW-DF2 missed our pass mark (0.2 eV and 25%, with differences under 50% off and 85% right in sign). RPBE met it. Trends between faces are barely tested. No measured case had a halogen, a precursor or a large ligand, or was on Mo or a silicide. That check is of clean faces. Among spectators only two values were checked, water's binding among O on Ru and CO's barrier to burning among O on Rh (with 0.44 of a layer, against the measured 0.5), and the mean absolute error was 0.18 eV (20% of the mean size) in rev-vdW-DF2, 0.33 (37%) in r²SCAN+rVV10, 0.18 (21%) in optB88-vdW and 0.27 (30%) in RPBE. These are too few for a pass."], "members": [{"member": "none", "rev-vdW-DF2": 0.83, "r²SCAN+rVV10": 0.79, "optB88-vdW": 0.82, "RPBE": 0.68}, {"member": "Si*, 12 in the cell, or 8.9 a nm²", "note": "Its own record lists doubts. ", "rev-vdW-DF2": 0.77, "r²SCAN+rVV10": 0.87, "optB88-vdW": 0.84, "RPBE": 0.85}, {"member": "O*, 16 in the cell, or 11.8 a nm²", "note": "Its own record lists doubts. ", "rev-vdW-DF2": 3.57, "r²SCAN+rVV10": 4.04, "optB88-vdW": 3.69, "RPBE": 4.15}], "agreement": {"margin": 0.05, "all methods but RPBE": {"on_each_member's_sign": {"agree": 3, "disagree": 0}, "on_each_pair's_order": {"agree": 2, "disagree": 1}}, "all methods": {"on_each_member's_sign": {"agree": 3, "disagree": 0}, "on_each_pair's_order": {"agree": 2, "disagree": 1}}, "r²SCAN+rVV10 against rev-vdW-DF2": {"on_each_member's_sign": {"agree": 3, "disagree": 0}, "on_each_pair's_order": {"agree": 2, "disagree": 1}, "mean_difference": 0.177, "mean_absolute_difference_as_percent_of_the_mean_size": 11.8, "mean_absolute_difference_in_changes_between_members_as_percent_of_their_mean_size": 18.2}, "optB88-vdW against rev-vdW-DF2": {"on_each_member's_sign": {"agree": 3, "disagree": 0}, "on_each_pair's_order": {"agree": 2, "disagree": 0, "too_close_to_tell": 1}, "mean_difference": 0.06, "mean_absolute_difference_as_percent_of_the_mean_size": 3.9, "mean_absolute_difference_in_changes_between_members_as_percent_of_their_mean_size": 4.6}, "RPBE against rev-vdW-DF2": {"on_each_member's_sign": {"agree": 3, "disagree": 0}, "on_each_pair's_order": {"agree": 2, "disagree": 1}, "mean_difference": 0.17, "mean_absolute_difference_as_percent_of_the_mean_size": 15.7, "mean_absolute_difference_in_changes_between_members_as_percent_of_their_mean_size": 26.1}}}]}